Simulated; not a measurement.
{"formula": "Mg6GaSi", "space_group": "Amm2", "property": "orbital make-up of the electronic states", "method": {"name": "r²SCAN, with Löwdin's projections of the states", "program": "our DFT code", "known_error": "In our tests on 61 crystals, our DFT code and VASP agreed within 0.05 eV on a centre and 1 point on a share nine times in ten, but another choice of orbitals often changes a share by 10 to 60% of itself, and typically moves a centre by 0.1 eV, or by 0.3 for an early metal's d and 0.7 for a metal's p."}, "notes": ["Our DFT code projects the states on free atoms' orbitals, made orthogonal by Löwdin's method, and our own script averages over energy, so counts and shares are approximate.", "A shell's centre is the mean energy of the middle 80% of its filled states, over all its element's atoms, and its marks are the means around their 10% and 90% points. Its count includes its share of the bonds, so a formally empty shell has one too.", "Energies are from the Fermi level, and states are counted down to −17 eV. A shell may have gaps between its marks, so its centre is a mean and needn't be a level. Weight in a distant band can pull a mark far out, and the centre too.", "Densities of states are of both spins, and are converged to about 5%, except beside narrow peaks and in dips. Those at the Fermi level are averaged over about 0.1 eV, so beside a steep edge they take in its tail."], "caution": "Some of these results are doubtful; see the notes after them.", "values": {"filled_shells": {"Ga 4s": {"electrons_per_atom": 1.7, "centre_eV": -6.34, "lower_mark_eV": -7.9, "upper_mark_eV": -2.5}, "Ga 4p": {"electrons_per_atom": 3.8, "centre_eV": -2.39, "lower_mark_eV": -4.9, "upper_mark_eV": -0.4}, "Si 3p": {"electrons_per_atom": 4.2, "centre_eV": -2.76, "lower_mark_eV": -4.9, "upper_mark_eV": -0.7}}, "states_at_the_fermi_level_per_eV_per_atom": 0.38, "mean_states_per_eV_per_atom_in_ranges_from_the_fermi_level": {"−1.5 to 0 eV": 0.36, "−0.3 to 0 eV": 0.39, "0 to 0.3 eV": 0.32, "0 to 1.5 eV": 0.35}, "shares_at_the_fermi_level_percent": {"Ga 4p": 27, "Si 3p": 18, "Ga 4s": 1, "the rest": 53}, "states_at_the_fermi_level_per_eV_per_atom_of_its_element": {"Ga 4s": 0.042, "Ga 4p": 0.82, "Si 3p": 0.55}}, "structure": {"cell": {"a": 4.341, "b": 7.777, "c": 9.592}, "sites": [["Mg", "2a", 0, 0, 0], ["Mg", "2b", 0.5, 0, 0.2227], ["Mg", "4d", 0, 0.203, 0.724], ["Mg", "4e", 0.5, 0.2065, 0.4921], ["Ga", "2a", 0, 0, 0.415], ["Si", "2b", 0.5, 0, 0.8079]], "relaxed_in": "r²SCAN", "starting_structure": "a calculated one from the Alexandria database"}, "ground_state": {"method": "r²SCAN", "program": "our DFT code", "energy_above_hull_meV_per_atom": 98, "magnetic_order": "none"}, "notes_on_the_results": {"notes": ["Within 1.5 eV of the Fermi level the density of states, per eV and atom and averaged over about 0.1 eV, is highest (0.44) at +1.25 eV. Within 1.5 eV of the Fermi level it is lowest (0.30) at +0.35 eV.", "The rest of the states lies in shells that aren't named, such as most elements' outer s, or in no orbital, as between the atoms. At the Fermi level it is so large that the named shells are a poor description. Most metals' empty p shells aren't projected on, so their neighbours' counts and shares take in part of that weight."]}, "run_times": {"this_property": ["Our DFT code, r²SCAN single point with density of states (8 atoms, 288 k-points, 1,815-point k-mesh for the density of states): 31 s on 16 vCPUs (Intel Xeon)."]}}